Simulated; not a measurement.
{"material": "amorphous Al₁O₁.₂₉N₀.₁₄ on monolayer MoS₂", "family": "amorphous insulators on monolayer channels", "design": {"channel": "MoS2", "host": "Al", "guest": null, "share": 0.1, "nitrogen": 0.1}, "what": "one periodic stack of amorphous Al₁O₁.₂₉N₀.₁₄ and monolayer MoS₂, with two interfaces", "formula": "Al57Mo12H8N9O76S24", "method": "A stack is periodic, with one perfect trigonal prismatic sheet of 12 formula units between the two faces of a film of the insulator. The film was melted and quenched alone by the learned potential PET-MAD, with every mass set to 25 u, and four hydrogens on each face, which extra anions balance (two H₂O in an oxide). Restraints kept it within 21 Å, the anions apart, and each hydrogen on an anion near its face. That potential, with D3's dispersion, laid the sheet on the film and set the stack's height. Then r²SCAN+rVV10 relaxed its atoms for up to about eight steps at Γ, and r²SCAN at one other k-point lined up the sheet and the film's middle by the potentials at their atoms. The insulator's edges are medians over 6 cells of the glass alone, which PET-MAD quenched and r²SCAN relaxed. They are from PBE0 with 1/ε∞ of exact exchange, in one snapshot of PET-MAD's zero-point and 300 K vibrations. The sheet is cut from the 2H crystal, as r²SCAN+rVV10 relaxes that. Its edges are the free sheet's in HSE06, each moved as spin–orbit coupling moves r²SCAN's. The code is our DFT code, but for the crystal, the spin–orbit shifts and the glass's ε∞, which are VASP's.", "check_against_measurements": {"summary": "This method failed its check, against 20 barriers for holes by photoemission on MoS₂ and WS₂ of one or more layers. A change of insulator was 1.31 eV off (root mean square), where 0.5 was allowed and predicting no change gives 1.28. The values were 1.0 eV off, and the worst, one each of TiO₂ and ZnO, 2.5 eV. Three changes of channel on silica were 0.95 eV off, against 0.57. Six conduction edges by internal photoemission were from 0.4 eV too low to 1.4 eV too high. These figures are from before hydrogen was tethered to the anions in the melt. The channel's gap, which the barrier for electrons subtracts, is unchecked, as are the density, the permittivity and the bonds.", "properties": {}}, "caveats": ["The barriers rest on the dipoles of the film's faces, which the potential and the assumed amount of hydrogen set, and the standard errors leave that out. The potential feels no long-range field, and nothing keeps a film unpolarised. So a stack's barriers are for the film's middle, between faces whose own can differ by 2 eV. An insulator that is grown on a sheet may meet it quite differently, and its screening of the sheet's gap isn't included.", "A stack has a gap if r²SCAN gives it over 0.3 eV at its one k-point. The others are averaged in, and the mean is unsound if they are the majority.", "By our own rule, a cell is partly crystallised if its cations' strongest Bragg peak is over half a perfect crystal's. Glassy ones have 0.15 to 0.4 of it, and some lie between.", "The hybrid's gaps of these glasses can miss those of real films by about 2 eV either way. Silica's is 9.9 eV against a measured 8.9 (Afanas'ev and Stesmans, 2000).", "The quick quench leaves defects in some films, such as molecules of water, or silicon with under four anions."], "against_photoemission": "This very pair wasn't compared. In the check's Al₂O₃ on monolayer MoS₂, the insulator's conduction edge over the channel's valence edge is 0.31 eV above one group's measured value, and the barrier for holes is 0.61 eV below one group's measured value. In the check's Al₂O₃ on multilayer MoS₂, the barrier for holes is within 0.1 eV of the median of 2 series of measurements (whose values span 0.0 eV). Nitrogen moves the valence edge, and this design may miss by another amount.", "this_stack": {"electron_barrier_ev": 2.261, "hole_barrier_ev": 2.133, "r2scan_gap_at_one_k_point_ev": 1.279}, "mean_of_all_stacks": {"electron_barrier_ev": 2.194, "hole_barrier_ev": 2.197, "percent_with_a_gap": 100.0}, "partly_crystallised": false, "strongest_bragg_peak_of_the_cations": 0.178, "closest_pair_across_without_hydrogen": {"atoms": "S–O", "angstrom": 2.99}, "hydrogens_on_no_anion": 0, "oxygens_with_two_or_more_hydrogens": 0, "quench_ps": 14.4, "structure_from_learned_potential": {"lattice_angstrom": [[11.0, 0.0, 0.0], [-5.5, 9.526, 0.0], [0.0, 0.0, 24.753]], "sites_fractional": [["Mo", 0.164, 0.667, 0.064], ["S", 0.8288, 0.3321, 0.0015], ["S", 0.8288, 0.3339, 0.1274], ["Mo", 0.3302, 0.0009, 0.0661], ["S", 0.9955, 0.6679, 0.0015], ["S", 0.9938, 0.6651, 0.1248], ["Mo", 0.1635, 0.1679, 0.0666], ["S", 0.8283, 0.8337, 0.0021], ["S", 0.8286, 0.8334, 0.1278], ["Mo", 0.3293, 0.5011, 0.0655], ["S", 0.9961, 0.1666, 0.0036], ["S", 0.9947, 0.1678, 0.1285], ["Mo", 0.4961, 0.8339, 0.065], ["S", 0.1629, 0.4992, 0.0018], ["S", 0.162, 0.5011, 0.1278], ["Mo", 0.496, 0.3337, 0.0659], ["S", 0.1655, 0.0032, 0.0036], ["S", 0.1627, 0.9998, 0.129], ["Mo", 0.6618, 0.6667, 0.0649], ["S", 0.3306, 0.335, 0.0039], ["S", 0.3303, 0.3359, 0.1289], ["Mo", 0.8284, 0.0, 0.0654], ["S", 0.4955, 0.6669, 0.0023], ["S", 0.4963, 0.6681, 0.1281], ["Mo", 0.6626, 0.1666, 0.0649], ["S", 0.3303, 0.8362, 0.0022], ["S", 0.3293, 0.8327, 0.1279], ["Mo", 0.8263, 0.4978, 0.0637], ["S", 0.4951, 0.1671, 0.0026], ["S", 0.4974, 0.1675, 0.1285], ["Mo", 0.996, 0.8355, 0.0647], ["S", 0.6596, 0.499, 0.0019], ["S", 0.6634, 0.5011, 0.1278], ["Mo", 0.9958, 0.3338, 0.065], ["S", 0.6625, 0.0003, 0.0024], ["S", 0.6623, 0.0007, 0.128], ["O", 0.9893, 0.8796, 0.5153], ["N", 0.1709, 0.1882, 0.8908], ["O", 0.1029, 0.0391, 0.8038], ["O", 0.0018, 0.8522, 0.6258], ["Al", 0.511, 0.0796, 0.8212], ["O", 0.0349, 0.6919, 0.7087], ["Al", 0.8102, 0.0672, 0.6014], ["O", 0.2006, 0.3227, 0.5265], ["Al", 0.2324, 0.0647, 0.8551], ["O", 0.624, 0.26, 0.833], ["O", 0.1992, 0.4186, 0.345], ["O", 0.3902, 0.3434, 0.3972], ["N", 0.8311, 0.4784, 0.6486], ["Al", 0.2628, 0.7917, 0.8442], ["Al", 0.5983, 0.2936, 0.5007], ["Al", 0.4939, 0.5136, 0.441], ["Al", 0.2797, 0.6049, 0.3603], ["O", 0.7442, 0.1251, 0.4613], ["Al", 0.4171, 0.8158, 0.6356], ["O", 0.1694, 0.3067, 0.7808], ["Al", 0.6349, 0.3742, 0.6554], ["O", 0.9384, 0.4812, 0.2745], ["O", 0.0023, 0.6476, 0.5575], ["O", 0.2171, 0.856, 0.4481], ["O", 0.6181, 0.0573, 0.3536], ["O", 0.3358, 0.9801, 0.8561], ["Al", 0.7701, 0.791, 0.4024], ["O", 0.66, 0.7468, 0.814], ["O", 0.2482, 0.8834, 0.5575], ["O", 0.1108, 0.5877, 0.3686], ["Al", 0.9711, 0.4781, 0.4092], ["O", 0.7546, 0.1945, 0.6015], ["Al", 0.8026, 0.7914, 0.767], ["Al", 0.7357, 0.4457, 0.8344], ["Al", 0.5024, 0.1048, 0.317], ["Al", 0.0238, 0.6718, 0.7841], ["O", 0.2101, 0.0313, 0.6933], ["O", 0.3742, 0.9663, 0.273], ["O", 0.8219, 0.156, 0.2757], ["Al", 0.4014, 0.6882, 0.4801], ["O", 0.7337, 0.8537, 0.4609], ["O", 0.2628, 0.6475, 0.2841], ["O", 0.6433, 0.6183, 0.401], ["O", 0.6525, 0.3524, 0.7247], ["Al", 0.9035, 0.6804, 0.665], ["Al", 0.0892, 0.6289, 0.2961], ["O", 0.974, 0.8861, 0.4037], ["Al", 0.1432, 0.6129, 0.5711], ["Al", 0.4036, 0.1962, 0.42], ["N", 0.2697, 0.1003, 0.4735], ["O", 0.5744, 0.8702, 0.2713], ["O", 0.0822, 0.17, 0.3669], ["O", 0.7626, 0.3919, 0.5351], ["Al", 0.3765, 0.2912, 0.6439], ["O", 0.3691, 0.0647, 0.3687], ["O", 0.7634, 0.9666, 0.662], ["N", 0.8328, 0.0214, 0.8728], ["O", 0.2378, 0.6823, 0.6294], ["O", 0.4872, 0.7084, 0.6567], ["Al", 0.9924, 0.9929, 0.3473], ["Al", 0.1879, 0.9086, 0.2748], ["O", 0.6307, 0.2634, 0.2934], ["Al", 0.8758, 0.0895, 0.7146], ["O", 0.4743, 0.8738, 0.4842], ["Al", 0.4055, 0.8179, 0.2882], ["O", 0.2739, 0.3947, 0.643], ["Al", 0.5626, 0.1113, 0.5946], ["Al", 0.9446, 0.7325, 0.8737], ["Al", 0.5034, 0.2937, 0.7706], ["O", 0.2354, 0.6102, 0.5121], ["O", 0.2967, 0.2466, 0.2867], ["Al", 0.0333, 0.3026, 0.3779], ["O", 0.766, 0.9628, 0.5452], ["O", 0.7793, 0.7273, 0.6981], ["Al", 0.0746, 0.8327, 0.5653], ["O", 0.341, 0.7077, 0.8781], ["Al", 0.0919, 0.0445, 0.6442], ["Al", 0.0859, 0.3691, 0.7394], ["Al", 0.7057, 0.1881, 0.4054], ["Al", 0.6747, 0.7767, 0.6538], ["O", 0.2437, 0.1716, 0.5959], ["N", 0.9039, 0.2702, 0.7204], ["O", 0.3743, 0.5907, 0.4193], ["Al", 0.668, 0.9619, 0.4878], ["O", 0.363, 0.8822, 0.6892], ["O", 0.2147, 0.7416, 0.7761], ["Al", 0.6994, 0.9284, 0.8237], ["O", 0.5877, 0.2482, 0.4301], ["Al", 0.1256, 0.4221, 0.5054], ["Al", 0.5254, 0.5742, 0.8038], ["O", 0.036, 0.9092, 0.8934], ["O", 0.3849, 0.5056, 0.8537], ["Al", 0.2649, 0.3056, 0.3472], ["O", 0.451, 0.1066, 0.759], ["Al", 0.5813, 0.5472, 0.5529], ["O", 0.8066, 0.9232, 0.3448], ["Al", 0.0005, 0.0378, 0.8656], ["O", 0.8854, 0.4888, 0.7848], ["Al", 0.3822, 0.0528, 0.6946], ["O", 0.5103, 0.1208, 0.5274], ["Al", 0.131, 0.3082, 0.5956], ["Al", 0.8634, 0.3793, 0.5923], ["Al", 0.86, 0.567, 0.5094], ["O", 0.8132, 0.9602, 0.7652], ["Al", 0.1946, 0.1525, 0.7467], ["O", 0.9168, 0.7501, 0.7992], ["Al", 0.2703, 0.8677, 0.3812], ["N", 0.4895, 0.3785, 0.5058], ["O", 0.5356, 0.9436, 0.5959], ["O", 0.601, 0.4689, 0.8035], ["O", 0.3803, 0.802, 0.3622], ["O", 0.4554, 0.5585, 0.742], ["Al", 0.1039, 0.9346, 0.4574], ["O", 0.6965, 0.723, 0.5903], ["N", 0.4924, 0.1878, 0.6412], ["O", 0.1994, 0.5384, 0.7144], ["O", 0.8036, 0.5677, 0.8863], ["O", 0.7483, 0.6326, 0.514], ["Al", 0.2672, 0.3252, 0.8402], ["O", 0.9132, 0.5647, 0.4464], ["O", 0.1029, 0.7534, 0.2378], ["Al", 0.792, 0.815, 0.5266], ["Al", 0.357, 0.5439, 0.6878], ["O", 0.0536, 0.3848, 0.4423], ["Al", 0.8282, 0.3884, 0.7229], ["O", 0.1364, 0.8061, 0.3325], ["O", 0.9952, 0.1332, 0.6063], ["O", 0.0481, 0.1175, 0.7025], ["O", 0.4983, 0.6163, 0.5077], ["O", 0.3716, 0.2828, 0.7169], ["O", 0.0935, 0.0026, 0.2866], ["Al", 0.811, 0.322, 0.2984], ["O", 0.3536, 0.2328, 0.8182], ["Al", 0.7041, 0.9896, 0.3118], ["N", 0.0418, 0.4141, 0.5732], ["Al", 0.3034, 0.237, 0.5243], ["O", 0.5403, 0.4468, 0.6201], ["O", 0.0812, 0.7016, 0.8571], ["N", 0.869, 0.3124, 0.3689], ["Al", 0.3575, 0.959, 0.5017], ["Al", 0.2075, 0.7121, 0.705], ["O", 0.5598, 0.955, 0.8219], ["H", 0.0678, 0.7212, 0.2017], ["H", 0.3753, 0.3009, 0.2629], ["H", 0.1628, 0.1047, 0.2779], ["H", 0.8282, 0.1443, 0.2373], ["H", 0.8146, 0.0632, 0.906], ["H", 0.1775, 0.2098, 0.9307], ["H", 0.4263, 0.7697, 0.897], ["H", 0.3568, 0.5781, 0.8646]]}, "structure_after_r2scan": {"lattice_angstrom": [[11.0, 0.0, 0.0], [-5.5, 9.526, 0.0], [0.0, 0.0, 24.753]], "sites_fractional": [["Mo", 0.1411, 0.6753, 0.0687], ["S", 0.8074, 0.341, 0.0055], ["S", 0.8066, 0.3418, 0.1323], ["Mo", 0.3079, 0.0084, 0.0701], ["S", 0.9734, 0.6758, 0.0057], ["S", 0.9711, 0.673, 0.13], ["Mo", 0.1412, 0.1753, 0.0709], ["S", 0.8066, 0.8417, 0.0062], ["S", 0.8071, 0.8418, 0.1328], ["Mo", 0.3072, 0.5096, 0.0703], ["S", 0.9752, 0.1752, 0.0071], ["S", 0.9727, 0.1754, 0.1332], ["Mo", 0.4746, 0.842, 0.0692], ["S", 0.1412, 0.5083, 0.0061], ["S", 0.1399, 0.5097, 0.1328], ["Mo", 0.4745, 0.3421, 0.0702], ["S", 0.1417, 0.0093, 0.0075], ["S", 0.1408, 0.0071, 0.1336], ["Mo", 0.6406, 0.6749, 0.0697], ["S", 0.3081, 0.3433, 0.0082], ["S", 0.3084, 0.3431, 0.1337], ["Mo", 0.8069, 0.008, 0.0696], ["S", 0.4739, 0.6747, 0.0065], ["S", 0.4747, 0.6763, 0.133], ["Mo", 0.641, 0.175, 0.0691], ["S", 0.3081, 0.843, 0.006], ["S", 0.308, 0.8407, 0.1322], ["Mo", 0.8054, 0.5067, 0.0683], ["S", 0.4734, 0.1754, 0.0065], ["S", 0.4751, 0.175, 0.133], ["Mo", 0.9734, 0.8426, 0.0692], ["S", 0.6388, 0.5077, 0.0059], ["S", 0.6416, 0.5085, 0.1327], ["Mo", 0.974, 0.3426, 0.0696], ["S", 0.6412, 0.0083, 0.006], ["S", 0.6406, 0.0088, 0.1325], ["O", 0.9943, 0.8755, 0.5138], ["N", 0.1836, 0.1792, 0.8916], ["O", 0.121, 0.0337, 0.8052], ["O", 0.0056, 0.8497, 0.6246], ["Al", 0.5205, 0.0772, 0.8197], ["O", 0.0375, 0.6888, 0.7084], ["Al", 0.8191, 0.0662, 0.5996], ["O", 0.2094, 0.3303, 0.5287], ["Al", 0.2638, 0.0848, 0.8513], ["O", 0.6306, 0.2563, 0.8317], ["O", 0.2056, 0.4187, 0.3431], ["O", 0.4026, 0.3476, 0.3916], ["N", 0.8346, 0.4736, 0.6478], ["Al", 0.2621, 0.7924, 0.8451], ["Al", 0.5979, 0.285, 0.4994], ["Al", 0.5013, 0.5101, 0.4382], ["Al", 0.287, 0.6043, 0.3593], ["O", 0.7461, 0.1197, 0.4594], ["Al", 0.4193, 0.8091, 0.6362], ["O", 0.1704, 0.2988, 0.7815], ["Al", 0.6385, 0.3689, 0.6544], ["O", 0.9479, 0.4829, 0.2736], ["O", 0.0013, 0.6417, 0.5573], ["O", 0.2373, 0.8698, 0.4484], ["O", 0.6244, 0.0584, 0.3507], ["O", 0.3469, 0.9832, 0.8566], ["Al", 0.7781, 0.7881, 0.4005], ["O", 0.6661, 0.7466, 0.8171], ["O", 0.247, 0.8634, 0.5562], ["O", 0.1177, 0.5863, 0.3679], ["Al", 0.9774, 0.4764, 0.4082], ["O", 0.7569, 0.188, 0.5988], ["Al", 0.7999, 0.7814, 0.7664], ["Al", 0.7414, 0.44, 0.8335], ["Al", 0.5104, 0.1088, 0.3138], ["Al", 0.026, 0.6712, 0.7845], ["O", 0.2157, 0.0292, 0.6911], ["O", 0.3814, 0.9659, 0.2716], ["O", 0.8325, 0.1565, 0.2751], ["Al", 0.4062, 0.6793, 0.4792], ["O", 0.7427, 0.8502, 0.4593], ["O", 0.2717, 0.6485, 0.2835], ["O", 0.6517, 0.6156, 0.399], ["O", 0.6575, 0.3477, 0.7238], ["Al", 0.9064, 0.6754, 0.664], ["Al", 0.0984, 0.6294, 0.2962], ["O", 0.9798, 0.8827, 0.4016], ["Al", 0.1494, 0.6168, 0.5703], ["Al", 0.4053, 0.1975, 0.418], ["N", 0.2571, 0.1143, 0.4657], ["O", 0.5822, 0.8693, 0.2696], ["O", 0.0877, 0.1693, 0.3635], ["O", 0.7629, 0.3846, 0.5337], ["Al", 0.3793, 0.2842, 0.6428], ["O", 0.3771, 0.0687, 0.3656], ["O", 0.7671, 0.9634, 0.6595], ["N", 0.8562, 0.0476, 0.8656], ["O", 0.2398, 0.6753, 0.6306], ["O", 0.4919, 0.7039, 0.6572], ["Al", 0.9983, 0.9915, 0.346], ["Al", 0.1955, 0.9083, 0.275], ["O", 0.6408, 0.2646, 0.2896], ["Al", 0.8784, 0.0841, 0.7132], ["O", 0.4838, 0.8647, 0.4832], ["Al", 0.4143, 0.8187, 0.2873], ["O", 0.2775, 0.3912, 0.6444], ["Al", 0.5647, 0.1048, 0.5935], ["Al", 0.934, 0.7209, 0.8749], ["Al", 0.5106, 0.2958, 0.7692], ["O", 0.2406, 0.6099, 0.511], ["O", 0.2975, 0.2449, 0.2821], ["Al", 0.0399, 0.3015, 0.3764], ["O", 0.7725, 0.9588, 0.5441], ["O", 0.781, 0.721, 0.6969], ["Al", 0.0762, 0.827, 0.564], ["O", 0.3515, 0.7169, 0.8772], ["Al", 0.0968, 0.0426, 0.6422], ["Al", 0.0886, 0.364, 0.7402], ["Al", 0.7101, 0.186, 0.4039], ["Al", 0.6793, 0.7731, 0.6524], ["O", 0.2486, 0.1673, 0.5939], ["N", 0.9081, 0.2658, 0.7191], ["O", 0.3812, 0.5881, 0.4175], ["Al", 0.6777, 0.9574, 0.4859], ["O", 0.3673, 0.8778, 0.6898], ["O", 0.2157, 0.7418, 0.777], ["Al", 0.7134, 0.933, 0.8229], ["O", 0.5901, 0.2433, 0.4287], ["Al", 0.1287, 0.4215, 0.5051], ["Al", 0.5321, 0.5732, 0.8062], ["O", 0.9881, 0.8828, 0.9016], ["O", 0.3879, 0.5047, 0.8554], ["Al", 0.2709, 0.3053, 0.3439], ["O", 0.4503, 0.1038, 0.7596], ["Al", 0.5851, 0.5408, 0.5513], ["O", 0.8124, 0.9214, 0.3435], ["Al", 0.0087, 0.029, 0.8675], ["O", 0.8918, 0.4856, 0.7843], ["Al", 0.3864, 0.0486, 0.6943], ["O", 0.5064, 0.1108, 0.5259], ["Al", 0.1361, 0.3126, 0.5963], ["Al", 0.8661, 0.3751, 0.5914], ["Al", 0.862, 0.5605, 0.5086], ["O", 0.8144, 0.9506, 0.7621], ["Al", 0.1962, 0.1449, 0.745], ["O", 0.914, 0.7423, 0.7996], ["Al", 0.2853, 0.8758, 0.3807], ["N", 0.4926, 0.3734, 0.5031], ["O", 0.5274, 0.9335, 0.5927], ["O", 0.6133, 0.4726, 0.8017], ["O", 0.3888, 0.8028, 0.3615], ["O", 0.4609, 0.5579, 0.7445], ["Al", 0.1106, 0.9393, 0.456], ["O", 0.7003, 0.718, 0.5891], ["N", 0.4966, 0.1824, 0.6408], ["O", 0.2042, 0.5347, 0.7168], ["O", 0.8036, 0.5516, 0.888], ["O", 0.7519, 0.6273, 0.5126], ["Al", 0.2698, 0.3246, 0.8411], ["O", 0.921, 0.5625, 0.4463], ["O", 0.1113, 0.7529, 0.2379], ["Al", 0.7967, 0.8091, 0.5257], ["Al", 0.3627, 0.5402, 0.6898], ["O", 0.06, 0.3826, 0.4412], ["Al", 0.8343, 0.3858, 0.722], ["O", 0.1485, 0.8083, 0.3331], ["O", 0.003, 0.1349, 0.6055], ["O", 0.0499, 0.1098, 0.702], ["O", 0.5045, 0.6115, 0.5063], ["O", 0.3745, 0.2789, 0.7165], ["O", 0.0992, 0.9999, 0.2855], ["Al", 0.8198, 0.323, 0.2967], ["O", 0.3723, 0.2495, 0.8195], ["Al", 0.712, 0.9897, 0.3099], ["N", 0.0456, 0.4151, 0.5726], ["Al", 0.3031, 0.2375, 0.5212], ["O", 0.5432, 0.4402, 0.6183], ["O", 0.0821, 0.7066, 0.8585], ["N", 0.8747, 0.3113, 0.3678], ["Al", 0.3706, 0.9365, 0.5044], ["Al", 0.2102, 0.7079, 0.706], ["O", 0.5687, 0.9522, 0.8212], ["H", 0.0481, 0.7157, 0.2073], ["H", 0.3502, 0.3053, 0.2527], ["H", 0.1652, 0.1027, 0.2755], ["H", 0.8565, 0.151, 0.238], ["H", 0.8423, 0.0985, 0.8969], ["H", 0.1931, 0.2005, 0.9316], ["H", 0.4501, 0.7877, 0.8754], ["H", 0.3618, 0.5788, 0.8656]]}, "definitions": "The barrier for holes is the channel's valence edge less the insulator's, and that for electrons is the insulator's conduction edge less the channel's. By our own rule, the glass's valence edge passes over one filled level for every 20 anions, which in oxides usually puts it 0.2 to 0.7 eV under the highest, and with nitrogen can put it further. Its conduction edge passes over up to as many empty levels that are spread over fewer than ten atoms.", "run_times": ["r²SCAN and HSE06 on the channel in our DFT code, 2 runs (3 to 12 atoms): 8 to 30 s each on 16 vCPUs (AMD EPYC, Intel Xeon).", "melt, quench and vibrations of the glass with PET-MAD, 6 runs (124 atoms): 1,336 to 3,092 s each on 4 vCPUs (AMD EPYC, Intel Xeon).", "r²SCAN relaxation of the glass in our DFT code, 6 runs (124 atoms): 96 to 401 s each on 16 vCPUs (AMD EPYC, Intel Xeon).", "levels of the glass in our DFT code, once with HSE06 and twice with dielectric-dependent PBE0, 6 runs (124 atoms): 102 to 258 s each on 16 vCPUs (AMD EPYC, Intel Xeon).", "melt and quench of the film with PET-MAD, 16 runs (150 atoms): 2,369 to 3,642 s each on 4 vCPUs (AMD EPYC).", "relaxation of the sheet on the film with PET-MAD and D3, 16 runs (186 atoms): 298 to 950 s each on 4 vCPUs (AMD EPYC, Intel Xeon).", "r²SCAN+rVV10 relaxation of the stack in our DFT code, 16 runs (186 atoms): 62 to 289 s each on 16 vCPUs (AMD EPYC, Intel Xeon)."]}